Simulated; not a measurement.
{"material": "Ba₀.₅Pb₀.₅Hf₀.₅Ge₀.₅O₃/SrZrO₃ on SrZrO₃(001)", "family": "junctions of perovskite oxides", "design": {"substrate": "SrZrO3", "face": "001", "first": "Ba0.5Pb0.5Hf0.5Ge0.5O3", "second": "SrZrO3"}, "junction": "Ba₀.₅Pb₀.₅Hf₀.₅Ge₀.₅O₃/SrZrO₃ on SrZrO₃(001)", "structure": "perovskite", "substrate": "SrZrO₃", "face": "(001)", "method": {"program": "dft", "version": "0.2.0 for most permittivities and relaxations of superlattices", "settings": "PAW at 520 eV. Each layer is relaxed in r²SCAN as a strained bulk crystal. Its band edges are those of a dielectric-dependent hybrid, which is PBE0 with its share of exact exchange set once to the inverse of the layer's electronic permittivity in r²SCAN. r²SCAN adds the shifts from a finer k-mesh and from spin–orbit coupling. The potentials at the atoms of an r²SCAN superlattice line up the two layers, whose middles are held while the interfaces relax, and the barriers are the mean of its two interfaces'."}, "check_against_measurements": {"summary": "The barrier for holes was compared with five measured junctions (Schafranek et al., 2011; Treske et al., 2015; Baniecki et al., 2017; Kim et al., 2019; Hoffmann et al., 2026), which are too few for a verdict. Two of the five are photoemission values that their authors think 0.3 and 0.4 eV too small, and two more junctions were left out since laboratories disagree. Its mean error was 0.58 eV in a value, more than the measured values' mean size of 0.34 eV, and 0.43 eV in a change between two junctions, which beats predicting no change (0.73 eV) only through one of the five. Two barriers calculated as 1.1 eV were measured as 0.16 and 0.30 eV, and one calculated as −0.54 eV as 0.15 eV. HSE06, which hadn't been chosen beforehand, did better on the same five, with 0.37 eV in a value and 0.16 eV in a change. The barrier for electrons did worse than predicting no change, with a mean error of 1.2 eV on six junctions, whose values were derived from valence offsets and gaps, or from tunnelling fits that their authors call underestimates (Kim et al., 2017 and 2019; Cho et al., 2021). Alloys and the gaps are unchecked.", "properties": {"barrier for holes": {"bar": "missed, with too few cases, an error in a change of 0.43 eV, against a bar of 0.35 and 0.73 for predicting no change, and an error in a value of 0.58 eV, against a bar of 0.17", "least_change_taken_as_resolved": "0.75 eV"}}, "failed": {"barrier for electrons": "an error in a change of 0.83 eV, against a bar of 0.13 and 0.27 for predicting no change"}}, "warnings": "An alloy is one small ordered cell, the interfaces are undoped, and the atoms don't vibrate. Whether a layer could be grown, or would relax its strain, separate or take another structure, is untested. Each bulk layer keeps a centre of inversion, so a ferroelectric is calculated unpolarised. The superlattice's free planes can polarise. In five junctions with a titanate, barring their moves in the plane changed the r²SCAN line-up by up to 0.05 eV. Relaxed in the DFT code's r²SCAN, eleven alloys' lattice constants lay from 0.1% below to 0.8% above the interpolated ones, so an alloy's strains can be out by that much. Two B cations in equal amounts are in rock-salt order, whose gap may be far from a random alloy's. The layers share an AO plane at one interface and a BO₂ plane at the other, and the barriers are the mean of the two. Those planes leave no charge even where the cations' valences differ, so any electron gas is left out.", "definitions": "The barrier for electrons is the second layer's conduction edge less the first's, and that for holes is the first's valence edge less the second's. Of the four methods, the last is the result, and the only one that the check against measurements speaks of. The substrate only sets the lattice in the plane. Strain is positive under tension, against a lattice that in an alloy is interpolated linearly between calculated ones.", "barriers_from_the_first_layer_into_the_second_eV": {"r²SCAN": {"electrons": -0.275, "holes": 0.302}, "HSE06": {"electrons": -0.223, "holes": 0.506}, "dielectric-dependent hybrid": {"electrons": -0.106, "holes": 0.707}, "that hybrid with spin–orbit coupling": {"electrons": 0.501, "holes": 0.712}}, "calculated_alignment": "straddling (type I)", "layers": [{"material": "Ba₀.₅Pb₀.₅Hf₀.₅Ge₀.₅O₃", "is_an_ordered_model_of_an_alloy": true, "strains_along_the_cell_vectors_in_the_plane_percent": [2.45, 2.45], "principal_strains_in_the_plane_percent": [2.45, 2.45], "strain_along_the_growth_percent": -2.19, "mean_bonds_A": {"Hf–O": 2.103, "Ge–O": 1.945}, "mean_B_O_B_angles_degrees": {"in the plane": 179.3, "across the plane": 180.0}, "electronic_permittivity_r2scan": 5.04, "share_of_exact_exchange": 0.199, "orbitals_of_the_edges_r2scan": {"valence": {"O 2p": 0.785, "Pb 6s": 0.211}, "conduction": {"O 2s": 0.208, "O 2p": 0.13, "Hf 6s": 0.03, "Hf 5d": 0.248, "Ge 4s": 0.29, "Ba 5p": 0.01, "Pb 6p": 0.083}}, "gap_eV": {"r²SCAN": 4.256, "HSE06": 5.019, "dielectric-dependent hybrid": 5.33, "that hybrid with spin–orbit coupling": 4.713}, "structure_before_relaxing_A": {"symbols": ["O", "O", "O", "O", "O", "O", "O", "O", "O", "O", "O", "O", "Hf", "Ge", "Ge", "Hf", "Ba", "Pb", "Ba", "Pb"], "cell": [[5.812, 0.0, 0.0], [0.0, 5.812, 0.0], [0.0, 0.0, 7.907316]], "positions": [[1.3077, 1.5983, -0.197679], [4.2137, 1.3077, 0.197679], [1.5983, 4.5043, -0.197679], [4.5043, 4.2137, 0.197679], [0.290606, 0.0, 1.976829], [2.615394, 2.906, 1.976829], [1.3077, 1.5983, 4.151337], [4.2137, 1.3077, 3.755979], [1.5983, 4.5043, 4.151337], [4.5043, 4.2137, 3.755979], [-0.290606, 0.0, 5.930487], [3.196606, 2.906, 5.930487], [0.0, 0.0, 0.0], [2.906, 2.906, 0.0], [0.0, 0.0, 3.953658], [2.906, 2.906, 3.953658], [2.906, 0.0, 1.976829], [0.0, 2.906, 1.976829], [2.906, 0.0, 5.930487], [0.0, 2.906, 5.930487]]}, "structure_after_relaxing_A": {"symbols": ["O", "O", "O", "O", "O", "O", "O", "O", "O", "O", "O", "O", "Hf", "Ge", "Ge", "Hf", "Ba", "Pb", "Ba", "Pb"], "cell": [[5.812, 0.0, 0.0], [0.0, 5.812, 0.0], [-0.001017, -0.000668, 7.847136]], "positions": [[1.493321, 1.510332, 7.846479], [4.317543, 1.510875, 0.000602], [1.49344, 4.300457, 7.846534], [4.317662, 4.301, 0.000657], [0.00036, -0.00065, 2.058293], [2.905911, 2.905941, 1.865287], [1.394613, 1.411185, 3.924281], [4.416552, 1.411415, 3.922877], [1.394431, 4.399917, 3.924259], [4.41637, 4.400147, 3.922855], [5.810623, -1.8e-05, 5.788843], [2.905072, 2.905391, 5.981849], [0.0, 0.0, 0.0], [2.906, 2.906, 0.0], [-0.000509, -0.000334, 3.923568], [2.905491, 2.905666, 3.923568], [2.905467, -8.8e-05, 1.961793], [-0.002608, 2.906853, 1.96178], [2.905516, -0.00058, 5.885343], [0.001591, 2.904479, 5.885356]]}}, {"material": "SrZrO₃", "is_an_ordered_model_of_an_alloy": false, "strains_along_the_cell_vectors_in_the_plane_percent": [0.0, 0.0], "principal_strains_in_the_plane_percent": [0.0, 0.0], "strain_along_the_growth_percent": -0.1, "mean_bonds_A": {"Zr–O": 2.1}, "mean_B_O_B_angles_degrees": {"in the plane": 156.2, "across the plane": 155.5}, "electronic_permittivity_r2scan": 4.25, "share_of_exact_exchange": 0.236, "orbitals_of_the_edges_r2scan": {"valence": {"O 2p": 0.979, "Sr 5s": 0.009}, "conduction": {"O 2p": 0.024, "Zr 4d": 0.976}}, "gap_eV": {"r²SCAN": 4.283, "HSE06": 5.302, "dielectric-dependent hybrid": 5.932, "that hybrid with spin–orbit coupling": 5.925}, "structure_before_relaxing_A": {"symbols": ["O", "O", "O", "O", "O", "O", "O", "O", "O", "O", "O", "O", "Zr", "Zr", "Zr", "Zr", "Sr", "Sr", "Sr", "Sr"], "cell": [[5.812, 0.0, 0.0], [0.0, 5.812, 0.0], [0.0, 0.0, 8.22]], "positions": [[1.3077, 1.5983, -0.205485], [4.2137, 1.3077, 0.205485], [1.5983, 4.5043, -0.205485], [4.5043, 4.2137, 0.205485], [0.290621, 0.0, 2.055], [2.615379, 2.906, 2.055], [1.3077, 1.5983, 4.315485], [4.2137, 1.3077, 3.904515], [1.5983, 4.5043, 4.315485], [4.5043, 4.2137, 3.904515], [-0.290621, 0.0, 6.165], [3.196621, 2.906, 6.165], [0.0, 0.0, 0.0], [2.906, 2.906, 0.0], [0.0, 0.0, 4.11], [2.906, 2.906, 4.11], [2.906, 0.0, 2.055], [0.0, 2.906, 2.055], [2.906, 0.0, 6.165], [0.0, 2.906, 6.165]]}, "structure_after_relaxing_A": {"symbols": ["O", "O", "O", "O", "O", "O", "O", "O", "O", "O", "O", "O", "Zr", "Zr", "Zr", "Zr", "Sr", "Sr", "Sr", "Sr"], "cell": [[5.812, 0.0, 0.0], [0.0, 5.812, 0.0], [0.0, 0.0, 8.211578]], "positions": [[1.249176, 1.657868, 7.889033], [4.155176, 1.248132, 0.322545], [1.656824, 4.563868, 7.889033], [4.562824, 4.154132, 0.322545], [0.433001, 0.10454, 2.052894], [2.472999, 3.01054, 2.052894], [1.249176, 1.657868, 4.428333], [4.155176, 1.248132, 3.783244], [1.656824, 4.563868, 4.428333], [4.562824, 4.154132, 3.783244], [5.378999, -0.10454, 6.158683], [3.339001, 2.80146, 6.158683], [0.0, 0.0, 0.0], [2.906, 2.906, 0.0], [0.0, 0.0, 4.105789], [2.906, 2.906, 4.105789], [2.941757, -0.168638, 2.052894], [-0.035757, 2.737362, 2.052894], [2.870243, 0.168638, 6.158683], [0.035757, 3.074638, 6.158683]]}}], "superlattice": {"thicknesses_A": {"Ba₀.₅Pb₀.₅Hf₀.₅Ge₀.₅O₃": 21.6, "SrZrO₃": 26.7}, "atoms_held": [1, 3, 6, 8, 11, 14, 17, 20, 23, 26, 29, 31, 34, 36, 39, 42, 45, 48, 51, 53, 56, 59, 63, 66, 70, 73, 76, 79, 82, 85, 89, 92, 95, 98, 102, 105, 108, 111, 115, 118], "structure_before_relaxing_A": {"symbols": ["O", "O", "O", "O", "O", "O", "O", "O", "O", "O", "O", "O", "O", "O", "O", "O", "O", "O", "O", "O", "O", "O", "O", "O", "O", "O", "O", "O", "O", "O", "O", "O", "O", "Hf", "Hf", "Hf", "Ge", "Ge", "Ge", "Ge", "Ge", "Hf", "Hf", "Hf", "Ba", "Ba", "Ba", "Pb", "Pb", "Pb", "Ba", "Ba", "Pb", "Pb", "Pb", "O", "O", "O", "O", "O", "O", "O", "O", "O", "O", "O", "O", "O", "O", "O", "O", "O", "O", "O", "O", "O", "O", "O", "O", "O", "O", "O", "O", "O", "O", "O", "O", "O", "O", "O", "O", "O", "O", "O", "Zr", "Zr", "Zr", "Zr", "Zr", "Zr", "Zr", "Zr", "Zr", "Zr", "Zr", "Zr", "Zr", "Sr", "Sr", "Sr", "Sr", "Sr", "Sr", "Sr", "Sr", "Sr", "Sr", "Sr", "Sr", "Sr"], "cell": [[5.812, 0.0, 0.0], [0.0, 5.812, 0.0], [-0.002797, -0.001837, 48.267252]], "positions": [[1.491541, 1.509163, 48.266596], [1.493321, 1.510332, 7.846479], [1.492304, 1.509664, 15.693615], [4.316526, 1.510207, 7.847738], [4.315509, 1.509539, 15.694874], [1.49166, 4.299288, 48.266651], [1.49344, 4.300457, 7.846534], [1.492423, 4.299789, 15.69367], [4.316645, 4.300332, 7.847793], [4.315628, 4.299664, 15.694929], [0.00036, 5.81135, 2.058293], [5.811343, 5.810682, 9.905429], [5.810326, 5.810014, 17.752565], [2.905911, 2.905941, 1.865287], [2.904894, 2.905273, 9.712423], [2.903877, 2.904605, 17.559559], [1.394613, 1.411185, 3.924281], [1.393596, 1.410517, 11.771417], [1.392579, 1.409849, 19.618553], [4.416552, 1.411415, 3.922877], [4.415535, 1.410747, 11.770013], [4.414518, 1.410079, 19.617149], [1.394431, 4.399917, 3.924259], [1.393414, 4.399249, 11.771395], [1.392397, 4.398581, 19.618531], [4.41637, 4.400147, 3.922855], [4.415353, 4.399479, 11.769991], [4.414336, 4.398811, 19.617127], [5.810623, -1.8e-05, 5.788843], [5.809606, 5.811314, 13.635979], [2.905072, 2.905391, 5.981849], [2.904055, 2.904723, 13.828985], [2.903038, 2.904055, 21.676121], [0.0, 0.0, -0.0], [5.810983, 5.811332, 7.847136], [5.809966, 5.810664, 15.694272], [2.904983, 2.905332, 7.847136], [2.903966, 2.904664, 15.694272], [5.811491, 5.811666, 3.923568], [5.810474, 5.810998, 11.770704], [5.809457, 5.81033, 19.61784], [2.905491, 2.905666, 3.923568], [2.904474, 2.904998, 11.770704], [2.903457, 2.90433, 19.61784], [2.905467, 5.811912, 1.961793], [2.90445, 5.811244, 9.808929], [2.903433, 5.810576, 17.656065], [5.809392, 2.906853, 1.96178], [5.808375, 2.906185, 9.808916], [5.807358, 2.905517, 17.656052], [2.905516, 5.81142, 5.885343], [2.904499, 5.810752, 13.732479], [0.001591, 2.904479, 5.885356], [0.000574, 2.903811, 13.732492], [-0.000443, 2.903143, 21.579628], [1.246379, 1.656031, 23.309974], [1.246379, 1.656031, 31.521552], [1.246379, 1.656031, 39.73313], [4.152379, 1.246295, 23.955064], [4.152379, 1.246295, 32.166642], [4.152379, 1.246295, 40.37822], [4.155176, 1.248132, 0.322545], [1.654027, 4.562031, 23.309974], [1.654027, 4.562031, 31.521552], [1.654027, 4.562031, 39.73313], [4.560027, 4.152295, 23.955064], [4.560027, 4.152295, 32.166642], [4.560027, 4.152295, 40.37822], [4.562824, 4.154132, 0.322545], [0.430204, 0.102703, 25.685413], [0.430204, 0.102703, 33.896991], [0.430204, 0.102703, 42.108569], [2.470202, 3.008703, 25.685413], [2.470202, 3.008703, 33.896991], [2.470202, 3.008703, 42.108569], [1.246379, 1.656031, 28.060852], [1.246379, 1.656031, 36.27243], [1.246379, 1.656031, 44.484008], [4.152379, 1.246295, 27.415763], [4.152379, 1.246295, 35.627341], [4.152379, 1.246295, 43.838919], [1.654027, 4.562031, 28.060852], [1.654027, 4.562031, 36.27243], [1.654027, 4.562031, 44.484008], [4.560027, 4.152295, 27.415763], [4.560027, 4.152295, 35.627341], [4.560027, 4.152295, 43.838919], [5.376202, 5.705623, 21.579624], [5.376202, 5.705623, 29.791202], [5.376202, 5.705623, 38.00278], [5.376202, 5.705623, 46.214358], [3.336204, 2.799623, 29.791202], [3.336204, 2.799623, 38.00278], [3.336204, 2.799623, 46.214358], [5.809203, 5.810163, 23.632519], [5.809203, 5.810163, 31.844097], [5.809203, 5.810163, 40.055675], [2.903203, 2.904163, 23.632519], [2.903203, 2.904163, 31.844097], [2.903203, 2.904163, 40.055675], [2.906, 2.906, 0.0], [5.809203, 5.810163, 27.738308], [5.809203, 5.810163, 35.949886], [5.809203, 5.810163, 44.161464], [2.903203, 2.904163, 27.738308], [2.903203, 2.904163, 35.949886], [2.903203, 2.904163, 44.161464], [2.93896, 5.641525, 25.685413], [2.93896, 5.641525, 33.896991], [2.93896, 5.641525, 42.108569], [5.773446, 2.735525, 25.685413], [5.773446, 2.735525, 33.896991], [5.773446, 2.735525, 42.108569], [2.867446, 0.166801, 21.579624], [2.867446, 0.166801, 29.791202], [2.867446, 0.166801, 38.00278], [2.867446, 0.166801, 46.214358], [0.03296, 3.072801, 29.791202], [0.03296, 3.072801, 38.00278], [0.03296, 3.072801, 46.214358]]}, "structure_after_relaxing_A": {"symbols": ["O", "O", "O", "O", "O", "O", "O", "O", "O", "O", "O", "O", "O", "O", "O", "O", "O", "O", "O", "O", "O", "O", "O", "O", "O", "O", "O", "O", "O", "O", "O", "O", "O", "Hf", "Hf", "Hf", "Ge", "Ge", "Ge", "Ge", "Ge", "Hf", "Hf", "Hf", "Ba", "Ba", "Ba", "Pb", "Pb", "Pb", "Ba", "Ba", "Pb", "Pb", "Pb", "O", "O", "O", "O", "O", "O", "O", "O", "O", "O", "O", "O", "O", "O", "O", "O", "O", "O", "O", "O", "O", "O", "O", "O", "O", "O", "O", "O", "O", "O", "O", "O", "O", "O", "O", "O", "O", "O", "O", "Zr", "Zr", "Zr", "Zr", "Zr", "Zr", "Zr", "Zr", "Zr", "Zr", "Zr", "Zr", "Zr", "Sr", "Sr", "Sr", "Sr", "Sr", "Sr", "Sr", "Sr", "Sr", "Sr", "Sr", "Sr", "Sr"], "cell": [[5.812, 0.0, 0.0], [0.0, 5.812, 0.0], [-0.002797, -0.001837, 48.267252]], "positions": [[1.306657, 1.579461, 47.897059], [1.493321, 1.510332, 7.846479], [1.491974, 1.521872, 15.671853], [4.316526, 1.510207, 7.847738], [4.333418, 1.529859, 15.73404], [1.608509, 4.545754, 47.936113], [1.49344, 4.300457, 7.846534], [1.505183, 4.322471, 15.654713], [4.316645, 4.300332, 7.847793], [4.309973, 4.32287, 15.689811], [0.076409, 5.732583, 2.05279], [5.811343, 5.810682, 9.905429], [5.862538, 5.871376, 17.764276], [2.856612, 2.898437, 1.955021], [2.904894, 2.905273, 9.712423], [2.919865, 2.939687, 17.543377], [1.396877, 1.353495, 3.988781], [1.393596, 1.410517, 11.771417], [1.412025, 1.437646, 19.731331], [4.408079, 1.38361, 3.918883], [4.415535, 1.410747, 11.770013], [4.425325, 1.490569, 19.496476], [1.378595, 4.380143, 3.989361], [1.393414, 4.399249, 11.771395], [1.393892, 4.490452, 19.753705], [4.413639, 4.364429, 3.881415], [4.415353, 4.399479, 11.769991], [4.344002, 4.499555, 19.589652], [5.759151, -0.04953, 5.795988], [5.809606, 5.811314, 13.635979], [2.986085, 2.908469, 6.007825], [2.904055, 2.904723, 13.828985], [3.136796, 2.816525, 21.60295], [-0.035265, 0.049875, -0.092603], [5.810983, 5.811332, 7.847136], [5.813777, 5.767201, 15.69604], [2.904983, 2.905332, 7.847136], [2.851112, 2.918044, 15.687324], [5.790606, 5.85379, 3.924331], [5.810474, 5.810998, 11.770704], [5.75598, 5.780704, 19.642351], [2.76928, 2.879736, 3.961456], [2.904474, 2.904998, 11.770704], [2.829014, 2.97543, 19.619065], [2.878961, 5.815031, 1.962183], [2.90445, 5.811244, 9.808929], [2.864487, 5.839533, 17.665506], [5.590737, 3.121583, 2.089002], [5.808375, 2.906185, 9.808916], [5.575102, 2.733372, 17.621326], [2.888478, 5.803816, 5.896832], [2.904499, 5.810752, 13.732479], [-0.174098, 2.969304, 5.923702], [0.000574, 2.903811, 13.732492], [-0.072435, 2.686519, 21.488048], [1.178904, 1.717352, 23.446496], [1.246379, 1.656031, 31.521552], [1.249074, 1.65374, 39.705481], [4.132664, 1.237225, 23.875442], [4.152379, 1.246295, 32.166642], [4.155109, 1.254376, 40.361637], [4.159975, 1.255597, -0.005147], [1.74964, 4.669445, 23.413925], [1.654027, 4.562031, 31.521552], [1.648168, 4.56179, 39.713347], [4.551861, 4.167213, 23.937619], [4.560027, 4.152295, 32.166642], [4.552584, 4.160804, 40.363987], [4.563603, 4.168374, 0.111218], [0.388322, 0.086081, 25.675617], [0.430204, 0.102703, 33.896991], [0.438225, 0.12472, 42.07417], [2.478125, 3.002919, 25.705215], [2.470202, 3.008703, 33.896991], [2.447909, 3.00907, 42.063781], [1.244935, 1.647158, 28.056387], [1.246379, 1.656031, 36.27243], [1.227598, 1.674525, 44.439252], [4.14921, 1.240775, 27.420153], [4.152379, 1.246295, 35.627341], [4.139025, 1.248936, 43.811689], [1.651424, 4.558541, 28.065222], [1.654027, 4.562031, 36.27243], [1.654973, 4.581943, 44.398892], [4.562536, 4.141029, 27.426911], [4.560027, 4.152295, 35.627341], [4.55023, 4.165042, 43.778581], [5.580633, 5.962431, 21.498126], [5.373255, 5.704426, 29.791844], [5.376202, 5.705623, 38.00278], [5.422877, 5.691085, 46.159052], [3.336656, 2.794789, 29.796346], [3.336204, 2.799623, 38.00278], [3.298321, 2.876063, 46.120399], [5.833687, 5.754698, 23.634139], [5.809203, 5.810163, 31.844097], [5.808037, 5.813875, 40.037863], [2.868307, 2.895496, 23.66954], [2.903203, 2.904163, 31.844097], [2.900235, 2.90623, 40.033175], [2.890455, 2.931859, -0.133396], [5.802133, 5.80306, 27.742288], [5.809203, 5.810163, 35.949886], [5.810324, 5.81164, 44.108233], [2.904519, 2.903606, 27.750488], [2.903203, 2.904163, 35.949886], [2.883268, 2.910164, 44.092622], [2.933594, 5.64815, 25.666263], [2.93896, 5.641525, 33.896991], [2.93568, 5.643326, 42.074887], [5.767609, 2.712292, 25.673024], [5.773446, 2.735525, 33.896991], [5.767164, 2.737203, 42.076536], [2.902481, 0.083082, 21.543752], [2.864837, 0.165729, 29.791042], [2.867446, 0.166801, 38.00278], [2.877447, 0.15585, 46.144707], [0.032189, 3.068934, 29.789625], [0.03296, 3.072801, 38.00278], [-0.002818, 3.070569, 46.186096]]}}, "run_times": ["r²SCAN relaxation of a strained layer in the DFT code, 4 runs (20 atoms): 45 to 116 s each on 16 vCPUs (AMD EPYC, Intel Xeon).", "r²SCAN bands and permittivity of a strained layer in the DFT code, 2 runs (20 atoms): 98 to 324 s each on 16 vCPUs (Intel Xeon).", "r²SCAN, HSE06, dielectric-dependent hybrid and spin–orbit levels of a strained layer in the DFT code, 2 runs (20 atoms): 235 to 414 s each on 16 vCPUs (Intel Xeon).", "r²SCAN relaxation of the superlattice (120 atoms): 300 s on 16 vCPUs (AMD EPYC)."]}